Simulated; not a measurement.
{"formula": "Rb2AcNpTe4", "space_group": "P2/m", "property": "altermagnetism and spin splitting", "method": {"name": "r²SCAN+rVV10", "program": "dft", "known_error": "Its classing of a given order agreed with a second analysis for all 137 antiferromagnets in our tests, so it is as sure as the calculated order and structure."}, "notes": ["The values leave out spin–orbit coupling.", "The remaining notes are on the crystal's structure and ground state.", "A partly filled 5f shell has several states in r²SCAN, and a calculation can end in one that is up to 0.1 eV per atom above the lowest, with another gap and another ranking of the magnetic orders.", "The moments on neptunium are the spins alone, without the orbital moment, which opposes the spin and is usually as large or larger. The real moments on neptunium, and their order, may be quite different, or they may vanish.", "With moments on an open 5f shell, the gap in r²SCAN+rVV10 was typically one to two thirds of HSE06's in our tests, both without spin–orbit coupling, which may narrow them.", "With spin–orbit coupling a gap in r²SCAN+rVV10 is usually too narrow, so it needn't be nearer the real one than the gap without.", "r²SCAN+rVV10 can choose the wrong magnetic order, or give one to a crystal that really has none."], "structure": {"cell": {"a": 8.211, "b": 4.723, "c": 8.867, "beta": 107.81}, "sites": [["Rb", "1a", 0, 0, 0], ["Rb", "1e", 0.5, 0.5, 0], ["Ac", "1f", 0, 0.5, 0.5], ["Np", "1g", 0.5, 0, 0.5], ["Te", "2m", 0.2492, 0, 0.7143], ["Te", "2n", 0.2739, 0.5, 0.2913]], "relaxed_in": "r²SCAN+rVV10", "starting_structure": "a calculated one from the Alexandria database"}, "values": {"is_altermagnet": false, "largest_spin_moment_within_a_sphere_μB": 3.87}, "ground_state": {"method": "r²SCAN+rVV10", "program": "dft", "energy_above_hull_meV_per_atom": 8, "magnetic_order": "antiferromagnetic"}, "notes_on_the_results": {"notes": ["In the calculated order, spins are parallel out to 4.72 Å, and opposed in all of the Np–Np pairs at 8.21 Å and in all at 8.87 Å. The real crystal's pattern can be another.", "It isn't an altermagnet, since a translation takes one spin's atoms to the other's, which makes the two spins' bands the same at every k-point. None of the orders that were searched is one."]}}